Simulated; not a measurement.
{"material": "A free film of rutile (P4₂/mnm) TiO2 with (100) faces, 6 layers of cations thick, in a 2×2 cell, at its crystal's own lattice, with 1 × (NH3 taken up) on each face of the cell", "series": ["A free film of rutile (P4₂/mnm) TiO2 with (100) faces, 6 layers of cations thick, in a 2×2 cell, at its crystal's own lattice, with both faces ended alike. What changes is the ending.", "A free film of rutile (P4₂/mnm) TiO2 with (100) faces, 6 layers of cations thick, in a 2×2 cell, at its crystal's own lattice, with n × (NH3 taken up) on each face of the cell. What changes is the number n."], "method": "Plane-wave PAW DFT in VASP 6.6.1, with static nuclei and a 600 eV cutoff, on a neutral periodic film of Ti24O48H6N2 with 14 Å of vacuum and a dipole correction. It was cut from the crystal's r²SCAN+rVV10 structure (indexed on a cell of 4.584, 4.584 and 2.951 Å at 90.0°, 90.0° and 90.0°), with a face of 5.901 × 9.168 Å at 90.0°. Energies are on a 2×1 k-mesh that is shifted off Γ. Levels are on a 2×2 one with Γ, which can miss a band's edge, and so are HSE06's energies, as differences from r²SCAN+rVV10's. One-shot HSE06 is HSE06's energy and levels on r²SCAN+rVV10's orbitals, without self-consistency. There is no vibrational energy, substrate or electrode. The learned potential PET-MAD, with an electrostatic term of ours, relaxed 483 arrangements of a face on 1 cut of the crystal, with the inside held, and then 16 whole films. With its steps, r²SCAN+rVV10 relaxed 1 structure. No larger cell was searched, and no other phase unless the film fell into it. Its cations were cut only as they can be in the face's smallest cell. Every atom was free, with no symmetry. The other functionals' values are single points on that structure and on its crystal's. By our own marks, a film keeps its phase if at most a twentieth of its middle layers' bonds break, as few are new, and as vectors they lie within 0.35 Å of the crystal's on average. A bond that moves by over 1.2 Å counts as broken.", "known_errors": ["r²SCAN+rVV10's adsorption energies of water, with no vibrations, against 10 heats measured on oxides' powders: 39% off on average (our mark is 25%), and 10 are too large in size; the changes between them are 59% off (mark 50%), and 26 of 33 go the right way. This missed our marks.", "r²SCAN+rVV10's adsorption energies of water and ammonia, with no vibrations, against 6 from thermal desorption off single faces of TiO2 and MgO: 24% off on average (our mark is 25%), and 5 are too large in size; the changes between them are 40% off (mark 50%), and 6 of 6 go the right way. This met our marks.", "r²SCAN+rVV10's surface energies with water, against 7 measured on powders: 62% off on average (our mark is 25%), and 0 are too large in size; the changes between them are 92% off (mark 50%), and 13 of 17 go the right way. This missed our marks.", "The crystals' ionisation energies in HSE06, one-shot or self-consistent, against 9 from photoemission on oxides and GaN: 7% off on average (our mark is 10%), and 3 are too large in size; the changes between them are 71% off (mark 50%), and 24 of 27 go the right way. This missed our marks.", "A search with twice the effort, from another seed, found a lower form, by over 0.02 J/m², in 3 of 34 films with an ending or moved ions that keep their phase. The largest gain was 0.09 J/m², or 8% of their mean surface energy.", "The records give the forms so found, but a film with no such start may have missed as much.", "With hydrogen on the faces, the levels depend on which of several nearly tied arrangements is lowest. In 33 of our first 94 watered films with several forms, those within 0.1 eV of each other differed by over 0.5 eV in the vacuum's step, and by up to 1.9 eV, or 30% of an ionisation energy.", "In PBEsol, Quantum ESPRESSO's energies for each area differ from VASP's by 1.1% on average, in 82 of our bare films.", "On average over the 83 of our bare TiO2 films that had both, one-shot HSE06 differs from self-consistent HSE06 by 1.2% in the energy for each area, -0.04 eV (-0.4%) in the ionisation energy and +0.40 eV (+10.1%) in the gap.", "All these functionals put the anatase, brookite and α-PbO₂-type crystals under rutile, but calorimetry has the first two 27 and 7 meV per cation over it (Ranade et al., 2002), so comparisons of TiO2's phases are biased against rutile."], "thickness_at_the_crystal's_density_nm": 1.38, "r²SCAN+rVV10_phase": "Of the 72 bonds that its middle has as cut, it has broken 0, and it has made 0 new. As vectors they lie 0.09 Å from the crystal's. The coordination there is 5.8. So it keeps its phase.", "energies": {"about": "The film's energy over that of its crystal and the gases, for the area of its two faces, so it's their mean. The cell takes up 2 NH3, as free molecules at 0 K.", "surface_energy_J_per_m2": {"r²SCAN+rVV10": 0.734, "r²SCAN": 0.542, "PBEsol": 0.439, "LDA": 0.583, "one-shot HSE06": 0.427, "spread_as_percent_of_the_main_value": 42}, "the_compound's_usual_phase": "rutile (P4₂/mnm)", "the_film's_energy_over_that_phase's_crystal_and_the_gases_meV_per_cation": {"r²SCAN+rVV10": 206.4, "r²SCAN": 152.4, "PBEsol": 123.5, "LDA": 163.9, "one-shot HSE06": 120.2}, "coverage": "1.85 × (NH3 taken up) per nm²", "energy_of_the_change_from_the_bare_film_eV": {"for": "each (NH3 taken up)", "r²SCAN+rVV10": -1.452, "r²SCAN": -1.278, "PBEsol": -1.264, "LDA": -1.655, "one-shot HSE06": -1.096, "methods_agree_on_the_sign": "yes"}}, "r²SCAN+rVV10_stress": {"about": "The film's stress beyond its crystal's, as the mean of its two faces. It's positive where a face would shrink, and x is along the cell's first axis.", "surface_stress_N_per_m": {"xx": 1.61, "yy": -1.28, "xy": 0.0}}, "levels_eV": {"the_top's_vacuum_over_the_bottom's": {"r²SCAN+rVV10": 0.01, "r²SCAN": 0.01, "PBEsol": 0.01, "LDA": 0.01}, "about_the_edges": "Against the vacuum beside each face. The film's own edges are its last filled and first empty levels, wherever in the film they lie. The crystal's edges are those of the bulk, placed by the mean potential at the middle layers' cations, so they leave out surface states and confinement.", "the_film's_own_edges": {"r²SCAN+rVV10": {"top": {"ionisation_energy": 6.68, "electron_affinity": 4.12}, "bottom": {"ionisation_energy": 6.66, "electron_affinity": 4.11}, "gap": 2.55}, "one-shot HSE06": {"top": {"ionisation_energy": 7.37, "electron_affinity": 3.21}, "bottom": {"ionisation_energy": 7.36, "electron_affinity": 3.2}, "gap": 4.16}}, "the_crystal's_edges": {"r²SCAN+rVV10": {"top": {"ionisation_energy": 6.48, "electron_affinity": 4.27}, "bottom": {"ionisation_energy": 6.47, "electron_affinity": 4.26}, "gap": 2.2}, "one-shot HSE06": {"top": {"ionisation_energy": 7.17, "electron_affinity": 3.35}, "bottom": {"ionisation_energy": 7.15, "electron_affinity": 3.34}, "gap": 3.81}}, "change_in_the_crystal's_ionisation_energy_from_the_bare_film_as_the_faces'_mean": {"r²SCAN+rVV10": -1.21, "one-shot HSE06": -1.21, "methods_agree_on_the_sign": "yes"}}, "r²SCAN+rVV10_structure": {"about": "Coordinations are Hoppe's effective ones, with their weighted bond lengths. An anion's charge is Bader's, with its hydrogens'. A face's anions are those down to 1.2 Å under its outer layer of cations.", "space_group_within_0.05_A": "P1", "its_cut_leaves_two_like_faces": true, "the_crystal": {"coordination": 6.0, "bond_A": 1.954, "bader_charge_e": 2.37, "anions": ["16 O on 3 cations at 1.95 Å, -1.18 e"]}, "layers_of_cations_from_the_top": {"coordination": [4.7, 5.7, 5.8, 5.8, 5.7, 4.7], "bond_A": [1.902, 1.94, 1.949, 1.949, 1.94, 1.902], "bader_charge_e": [2.28, 2.35, 2.36, 2.36, 2.35, 2.28]}, "spacings_between_them_A": [2.249, 2.336, 2.271, 2.336, 2.249], "their_changes_from_the_crystal's_percent": [-1.9, 1.9, -0.9, 1.9, -1.9], "each_face's_anions_and_any_foreign_ones_inside": {"top": ["1 NH3 on 1 cation at 2.22 Å, +0.10 e", "4 O on 2 cations at 1.85 Å, -1.10 e", "4 O on 3 cations at 1.98 Å, -1.20 e"], "bottom": ["1 NH3 on 1 cation at 2.21 Å, +0.10 e", "4 O on 2 cations at 1.85 Å, -1.10 e", "4 O on 3 cations at 1.98 Å, -1.20 e"]}, "cell_A": [[5.901, 0.0, 0.0], [0.0, 9.168, 0.0], [0.0, 0.0, 30.6]], "fractional_positions": {"H": "0.2502 0.3700 0.7713; 0.3873 0.4884 0.7404; 0.1134 0.4884 0.7404; 0.3630 0.2390 0.2593; 0.6371 0.2390 0.2593; 0.5000 0.1196 0.2287", "N": "0.2503 0.4205 0.7418; 0.5001 0.1711 0.2580", "O": "0.4995 0.6908 0.7185; 0.0011 0.6910 0.7185; 0.9960 0.1764 0.7182; 0.5045 0.1763 0.7182; 0.9948 0.3701 0.6615; 0.5057 0.3701 0.6615; 0.9996 0.8738 0.6606; 0.5008 0.8738 0.6605; 0.2503 0.6111 0.6424; 0.7503 0.6125 0.6420; 0.2500 0.1144 0.6410; 0.7504 0.1126 0.6401; 0.2503 0.4086 0.5851; 0.7504 0.4095 0.5846; 0.2503 0.9093 0.5840; 0.7504 0.9097 0.5840; 0.4999 0.6593 0.5670; 0.0008 0.6593 0.5670; 0.5007 0.1614 0.5660; 0.0001 0.1612 0.5660; 0.0006 0.8575 0.5089; 0.5001 0.8574 0.5088; 0.5000 0.3593 0.5087; 0.0009 0.3590 0.5085; 0.7502 0.6081 0.4915; 0.2506 0.6081 0.4914; 0.2508 0.1085 0.4914; 0.7499 0.1086 0.4913; 0.7506 0.9105 0.4341; 0.2501 0.9106 0.4340; 0.7500 0.4102 0.4333; 0.2510 0.4105 0.4333; 0.0005 0.6602 0.4158; 0.5004 0.6598 0.4158; 0.0003 0.1593 0.4158; 0.5004 0.1585 0.4153; 0.0004 0.8630 0.3598; 0.5005 0.8645 0.3590; 0.0002 0.3629 0.3584; 0.5005 0.3616 0.3580; 0.7510 0.6237 0.3392; 0.2497 0.6237 0.3392; 0.2454 0.1212 0.3390; 0.7553 0.1212 0.3389; 0.7549 0.9287 0.2820; 0.2459 0.9284 0.2820; 0.2511 0.4392 0.2816; 0.7495 0.4393 0.2816", "Ti": "0.2503 0.2471 0.6913; 0.7501 0.7460 0.6859; 0.7502 0.2370 0.6856; 0.2506 0.7482 0.6853; 0.0002 0.4949 0.6143; 0.5006 0.4947 0.6142; 0.0060 0.0027 0.6131; 0.4970 0.0023 0.6125; 0.7507 0.7501 0.5386; 0.2505 0.7467 0.5373; 0.7515 0.2509 0.5366; 0.2490 0.2521 0.5362; 0.5007 0.9984 0.4639; 0.0005 0.9977 0.4636; 0.5023 0.5002 0.4629; 0.0000 0.5038 0.4614; 0.2503 0.2458 0.3867; 0.2549 0.7522 0.3867; 0.7456 0.7526 0.3865; 0.7506 0.2451 0.3865; 0.5003 0.4969 0.3147; 0.0006 0.9892 0.3147; 0.0003 0.4946 0.3142; 0.5002 0.9994 0.3088"}}, "run_times": ["a crystal's r²SCAN+rVV10 relaxation in VASP, with steps from PET-MAD (6 atoms): 218 s on 8 vCPUs (AMD EPYC).", "a search of the faces with the learned potential PET-MAD, 5 runs (18 to 80 atoms): 155 to 445 s each on 16 vCPUs (AMD EPYC, Intel Xeon).", "a film's r²SCAN+rVV10 relaxation in VASP, with steps from PET-MAD (18 atoms): 491 s on 8 vCPUs (Intel Xeon).", "a film's r²SCAN+rVV10 relaxation in VASP, with steps from PET-MAD, 2 runs (80 atoms): 1,738 to 2,351 s each on 16 vCPUs (AMD EPYC).", "relaxations with the learned potential PET-MAD (80 atoms): 53 s on 8 vCPUs (AMD EPYC).", "a film's single points in VASP, in r²SCAN+rVV10, r²SCAN, PBEsol and the LDA, with Bader's charges by critic2 (80 atoms): 2,976 s on 16 vCPUs (Intel Xeon).", "a film's one-shot HSE06 single point in VASP, after one in r²SCAN+rVV10 (80 atoms): 2,128 s on 32 vCPUs (AMD EPYC).", "a crystal's single points in VASP, in r²SCAN+rVV10, r²SCAN, PBEsol and the LDA, with Bader's charges by critic2, 3 runs (6 to 24 atoms): 78 to 435 s each on 8 vCPUs (AMD EPYC, Intel Xeon).", "a crystal's one-shot HSE06 single point in VASP, after one in r²SCAN+rVV10 (24 atoms): 330 s on 16 vCPUs (Intel Xeon).", "a crystal's one-shot HSE06 single point in VASP, after one in r²SCAN+rVV10, 2 runs (6 atoms): 182 to 351 s each on 8 vCPUs (AMD EPYC).", "a film's single points in VASP, in r²SCAN+rVV10, r²SCAN, PBEsol and the LDA, with Bader's charges by critic2 (18 atoms): 339 s on 8 vCPUs (AMD EPYC).", "a film's one-shot HSE06 single point in VASP, after one in r²SCAN+rVV10 (18 atoms): 301 s on 16 vCPUs (AMD EPYC).", "a film's HSE06 single point in VASP, after one in r²SCAN+rVV10 (18 atoms): 3,705 s on 32 vCPUs (AMD EPYC).", "a crystal's HSE06 single point in VASP, after one in r²SCAN+rVV10 (6 atoms): 1,736 s on 16 vCPUs (AMD EPYC).", "a molecule's r²SCAN+rVV10 relaxation in VASP, and its single points in the other functionals (4 atoms): 344 s on 16 vCPUs (Intel Xeon)."]}